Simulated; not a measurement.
{"formula": "LaAu2AlSi", "space_group": "P4/nmm", "property": "optical response and colour of a metal", "method": {"name": "r²SCAN", "program": "dft", "known_error": "In our tests on 21 metals, its reflectance near 633 nm missed the measured one by 4 percentage points in the median, but by 19 to 28 in copper, TiN and AuAl₂, and in an earlier test by 38 in VN."}, "notes": ["The spectrum is that of independent particles, without local fields or spin–orbit coupling. The free electrons' damping isn't calculated, but taken as 0.1 eV. The transitions between bands are smeared by 0.1 eV, and their lifetimes, which would smooth peaks and dips, are left out.", "A reflectance is a flat surface's at normal incidence, and the colour is that of its mirror reflection in daylight. They and ε are means over polarisations. The film is free-standing and has that mean ε, and the sunlight is AM1.5G. The sphere is far smaller than the wavelength, and a value for a range is a mean over photon energy. The dip is the lowest clear local minimum from 390 to 750 nm, and its place is only rough.", "r²SCAN puts the filled d bands of Au too high, so any transitions from them begin too low, in a true metal by some tenths of an eV. r²SCAN misplaces the f levels of La, so the transitions from or to them are unreliable.", "The lowest plasmon is taken as the first energy at which ε₁ rises through zero with an ε₂ under 2, or under 5 if that zero is sharp. The strongest peak of energy loss can lie far higher. Over 8 eV ε₁ often grazes zero, so the plasmon can be many eV wide, and another zero could have counted. Its energy hasn't been tested against measurement."], "structure": {"origin_choice": 2, "cell": {"a": 4.36, "c": 10.599}, "sites": [["La", "2c", 0.25, 0.25, 0.2402], ["Au", "2a", 0.75, 0.25, 0], ["Au", "2c", 0.25, 0.25, 0.6332], ["Al", "2b", 0.75, 0.25, 0.5], ["Si", "2c", 0.25, 0.25, 0.866]], "relaxed_in": "r²SCAN", "starting_structure": "a guess, made by putting other elements into another crystal's structure, and relaxing or resizing it with learned potentials"}, "values": {"unscreened_plasma_energy_of_free_electrons_eV": 5.02, "least_unscreened_plasma_energy_over_polarisations_eV": 4.77, "polarisation_of_plasmon_and_onset": "none, as they are those of the mean ε", "lowest_plasmon_eV": 13.13, "interband_onset_eV": null, "reflectance_percent": {"450 nm": 49, "550 nm": 48, "633 nm": 47, "650 nm": 47}, "permittivity_at_633_nm": {"ε1": 2.6, "ε2": 15}, "dip_in_reflectance": {"wavelength_nm": 740, "reflectance_percent": 44}, "interband_ε2": {"0.5 eV": 49, "0.75 eV": 30, "1 eV": 21, "1.25 eV": 14, "1.5 eV": 11, "2 eV": 14, "3 eV": 12, "5 eV": 8.5}, "colour_CIELAB": {"L*": 75, "a*": -3, "b*": -1, "C*": 3}, "sunlight_absorbed_by_an_opaque_piece_percent": 44, "daylight_through_a_10_nm_film_percent": 28, "width_of_hyperbolic_range_eV": 0.0, "absorption_of_a_small_sphere_in_water_um2_per_um3": {"400 to 700 nm": 17, "700 to 1350 nm": 8.5}, "mean_interband_ε2_from_800_to_2500_nm": 23}, "ground_state": {"method": "r²SCAN", "program": "dft", "energy_above_hull_meV_per_atom": 0, "magnetic_order": "none"}, "notes_on_the_results": {"notes": ["The free electrons' plasma energy is 5.02 eV (5.1 across c and 4.8 along c). The mean ε₁ first rises through zero at 1.60 eV, but with an ε₂ of 12 that is too damped to count as a plasmon. The lowest zero that is sharp, or has little loss, is the plasmon at 13.13 eV.", "Up to 8 eV, the mean ε₂ of the transitions between bands has a local peak of 18 at 2.4 eV. It is already over 1 at 0.3 eV, the lowest energy that is looked at, so no onset is given. A clear window, in which it stays under 1 just above the plasmon, is looked for only where the plasmon lies under 5 eV.", "At 633 nm, by axis, ε is 4.4 + 15i across c and −1.1 + 14i along c. Depending on the polarisation, it reflects 45% across c and 49% along c, a contrast of 4 points.", "Between 0.5 and 5 eV, a small sphere of it in water absorbs with its most prominent peak at 1.56 eV, where its cross-section for each volume is 13 μm² per μm³ and ε is 0.40 + 11i for the polarisation that absorbs most. By 5 eV that cross-section has risen further, to 57. The sphere's plasmon needs ε₁ near −3.5 and a small ε₂.", "From 1.55 eV to 2.48 eV, ε₁ is negative for one polarisation and positive for another, and that is the widest of several such stretches. But to count as hyperbolic it has to be larger in size than ε₂ in both, and no such range is 0.05 eV wide. Within that stretch it comes nearest at 1.63 eV, where ε is 2.7 + 11i across c and −3.2 + 13i along c."]}, "run_times": {"this_property": ["r²SCAN single point with independent-particle optics (10 atoms, 294 k-points, 147-point k-mesh for the optics, 140 bands, k·p interpolation between the k-points): 72 s on 4 vCPUs (AMD EPYC)."]}}